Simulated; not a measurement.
{"formula": "NbO2", "space_group": "P2_1/c", "property": "refractive index and optical absorption", "method": {"name": "r²SCAN by independent particles, moved to HSE06's gap, without excitons, local fields, phonons or spin–orbit coupling", "program": "dft", "known_error": "In our tests on 54 crystals with direct gaps over 1.2 eV, it missed the refractive index measured below the gap by 3% on average, while Abbe numbers were about a quarter too high, and absorption near the edge was often only half the measured."}, "notes": ["The onsets share the error of HSE06's gap. In our tests on 150 semiconductors to which it gave 1 to 4 eV, HSE06 missed the measured gap by 0.3 eV on average, and was up to about 1 eV too narrow in ionic ones."], "caution": "The crystal's structure or ground state is in some doubt; see the notes after the results.", "structure": {"cell": {"a": 5.692, "b": 4.845, "c": 5.7, "beta": 116.53}, "sites": [["Nb", "4e", 0.2309, 0.0227, 0.2156], ["O", "4e", 0.1242, 0.7281, 0.404], ["O", "4e", 0.4045, 0.1997, 0.6083]], "relaxed_in": "r²SCAN", "starting_structure": "a calculated one from the Open Quantum Materials Database"}, "values": {"refractive_index_at_long_wavelengths": 3.03, "electronic_permittivity": 9.19, "refractive_index_at_589_nm": 3.32, "refractive_index_at_589_nm_by_polarisation": {"at 5° from c": 3.26, "along b": 3.15, "nearly perpendicular to the bc plane": 3.65}, "birefringence_at_long_wavelengths": 0.307, "birefringence_at_589_nm": 0.494, "abbe_number": null, "onset_of_direct_absorption_at_1_per_μm_eV": 1.58, "onset_above_band_gap_eV": 0.4, "onset_of_direct_absorption_at_10_per_μm_eV": 1.74, "direct_absorption_at_589_nm_per_μm": 38, "efficiency_of_an_ideal_solar_cell_0.5_μm_thick_by_direct_absorption_percent": 20.9}, "measured": ["Measured on NbO2 (low-temperature tetragonal, I41/a): electronic permittivity 7.4 (along c, 298 K, IR reflectance oscillator fit).", "Measured on NbO2 (low-temperature phase (distorted rutile), I41/a): electronic permittivity 7.2 (in the basal plane, 298 K, IR reflectance oscillator fit)."], "ground_state": {"method": "r²SCAN", "program": "dft", "energy_above_hull_meV_per_atom": 0, "magnetic_order": "none"}, "notes_on_the_results": {"notes": ["Every transition is moved up by 0.75 eV, which makes the least direct gap 1.57 eV, as in HSE06. The band gap in HSE06 is 1.18 eV, and without phonons nothing is absorbed between the two.", "The transition across r²SCAN's least direct gap, at Γ, is weak: its Kane energy 2|p|²/m is 0.32 eV, as a mean over polarisations. The first transition at that point whose mean Kane energy is 1 eV or more lies 3.05 eV higher.", "Some polarisation reaches 1 per μm at 1.57 eV, and at 1.69 eV all of them do, a spread of 0.12 eV. The first polarisation lies along b and the last at 42° from a, 90° apart.", "Up to 9 eV, the mean ε₂, smoothed, has peaks of 11 at 2.1 eV, 6.8 at 4.4 eV and 7.0 at 6.7 eV.", "Light of 589 nm lies above the direct gap, so the index there is the real part of a complex one, which we haven't tested and which can change fast with the wavelength. The mean index doesn't rise from 656 nm to 486, where it is 3.89 and 2.22, so it has no Abbe number.", "Sunlight (AM1.5G) offers 41.0 mA/cm² above the band gap of 1.18 eV, of which a film 500 nm thick on a mirror, with no reflection at its front, absorbs 26.0 by direct transitions. With only the radiative loss of a perfect absorber with that gap, a film's efficiency would be 20.9%. With so indirect a gap a real film also absorbs with a phonon's help, as silicon does, and could be far more efficient.", "The remaining notes are on the crystal's structure and ground state.", "In r²SCAN, a gap as narrow as this crystal's is often half the real one, or less."]}, "run_times": {"this_property": ["HSE06 single point with band energies (12 atoms, 126 k-points, bands at 8 k-points): 32 s on 16 vCPUs (Intel Xeon).", "r²SCAN single point with independent-particle optics, 2 runs (12 atoms, 216 k-points): 17 s (1 k-point for the optics, 36 empty bands) and 6.7 min (53 empty bands) on 4 vCPUs (AMD EPYC).", "Together these used 36 vCPU-minutes."]}}